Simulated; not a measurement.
{"formula": "Cs4AgAuAs2", "space_group": "C2/m", "property": "refractive index and optical absorption", "method": {"name": "r²SCAN+rVV10 by independent particles, moved to HSE06's gap, without excitons, local fields, phonons or spin–orbit coupling", "program": "dft", "known_error": "In our tests on 54 crystals with direct gaps over 1.2 eV, it missed the refractive index measured below the gap by 3% on average, while Abbe numbers were about a quarter too high, and absorption near the edge was often only half the measured."}, "notes": ["If p, d or f levels of Au form a band edge, spin–orbit coupling mixes them, which can brighten a weak or forbidden transition, though not one that parity forbids, and can shrink the spread between polarisations.", "The onsets share the error of HSE06's gap. In our tests on 80 compounds of Cu or Ag, HSE06 missed the measured gap by 0.35 eV on average, and was usually too narrow."], "caution": "Some of these results are doubtful; see the notes after them.", "values": {"refractive_index_at_long_wavelengths": 2.63, "electronic_permittivity": 6.91, "refractive_index_at_589_nm": 3.39, "refractive_index_at_589_nm_by_polarisation": {"along b": 2.61, "at 44° from c": 3.47, "at 44° from a": 3.96}, "birefringence_at_long_wavelengths": 0.465, "birefringence_at_589_nm": 1.358, "abbe_number": null, "onset_of_direct_absorption_at_1_per_μm_eV": 1.74, "onset_above_band_gap_eV": 0.25, "onset_of_direct_absorption_at_10_per_μm_eV": 2.31, "direct_absorption_at_589_nm_per_μm": 6.1, "efficiency_of_an_ideal_solar_cell_0.5_μm_thick_by_direct_absorption_percent": 24.8}, "structure": {"cell": {"a": 7.983, "b": 11.017, "c": 6.422, "beta": 90.19}, "sites": [["Cs", "8j", 0.1493, 0.329, 0.7481], ["Ag", "2a", 0, 0, 0], ["Au", "2c", 0, 0, 0.5], ["As", "4i", 0.2428, 0, 0.748]], "relaxed_in": "r²SCAN+rVV10", "starting_structure": "a calculated one from the Open Quantum Materials Database"}, "ground_state": {"method": "r²SCAN+rVV10", "program": "dft", "energy_above_hull_meV_per_atom": 0, "magnetic_order": "none"}, "notes_on_the_results": {"notes": ["Every transition is moved up by 0.37 eV, which makes the least direct gap 1.54 eV, as in HSE06. The band gap in HSE06 is 1.49 eV, and without phonons nothing is absorbed between the two.", "The transition across r²SCAN+rVV10's least direct gap, at Γ, is weak: its Kane energy 2|p|²/m is 0.36 eV, as a mean over polarisations. The first transition at that point whose mean Kane energy is 1 eV or more lies 0.79 eV higher.", "Some polarisation reaches 1 per μm at 1.57 eV, and at 2.10 eV all of them do, a spread of 0.53 eV. The first polarisation lies along b and the last at 9° from c, 90° apart.", "Up to 9 eV, the mean ε₂, smoothed by 0.1 eV, has peaks of 9.9 at 3.4 eV and 6.6 at 4.7 eV.", "Light of 589 nm lies above the direct gap, so the index there is the real part of a complex one, which we haven't tested and which can change fast with the wavelength. The mean index rises by 0.1515 from 656 to 486 nm, for an Abbe number of 15.8, which doesn't count, since the crystal absorbs at or near those wavelengths.", "Sunlight (AM1.5G) offers 29.4 mA/cm² above the band gap of 1.49 eV, of which a film 500 nm thick on a mirror, with no reflection at its front, absorbs 22.7. With only the radiative loss of a perfect absorber with that gap, a film's efficiency would be 24.8%.", "The remaining notes are on the crystal's structure and ground state.", "At its size, the gap in r²SCAN+rVV10 is typically 20 to 40% too narrow, by our tests, and can be under half the real one."]}, "run_times": {"this_property": ["HSE06 single point with band energies (8 atoms, 64 k-points, bands at 1 k-point): 20 s on 16 vCPUs (Intel Xeon).", "r²SCAN+rVV10 single point with independent-particle optics (8 atoms, 64 k-points, 101 bands, k·p interpolation between the k-points): 57 s on 4 vCPUs (Intel Xeon).", "r²SCAN+rVV10 single point with independent-particle optics (8 atoms, 64 k-points, 1 k-point for the optics, 14 empty bands): 40 s on 4 vCPUs (Intel Xeon).", "Together these used 12 vCPU-minutes."]}}